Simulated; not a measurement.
{"formula": "CaH2P2O7", "space_group": "C2/c", "property": "vacancy", "of": {"defect": "P vacancy", "charge": 0}, "method": {"name": "r²SCAN supercell, relaxed in a fixed cell", "program": "dft", "known_error": "In 25 pure metals the vacancy's energy was 0.3 eV from the measured one on average and up to 1.1 eV off, and five vacancies other than O's in compounds with a gap were 0.2 to 1.1 eV too low; no alloy or metallic compound was checked, and of magnetic compounds only two oxides, whose O vacancies were 0.3 and 0.9 eV too high."}, "notes": ["Only the neutral defect was calculated, though in a crystal with a gap a charged one may cost less.", "The remaining notes are on the crystal's structure and ground state.", "The gap in r²SCAN is typically 20 to 30% too narrow, by our tests."], "values": {"formation_energy_with_its_atom_put_in_its_element_eV": null, "element_as": null, "change_of_net_moment_muB": null}, "structure": {"cell": {"a": 7.355, "b": 8.094, "c": 9.81, "beta": 100.97}, "sites": [["Ca", "4a", 0, 0, 0], ["H", "8f", 0.2138, 0.293, 0.1509], ["P", "8f", 0.1643, 0.3849, 0.6907], ["O", "4e", 0, 0.5252, 0.25], ["O", "8f", 0.0918, 0.24, 0.6049], ["O", "8f", 0.1949, 0.1728, 0.174], ["O", "8f", 0.2433, 0.0206, 0.8755]], "relaxed_in": "r²SCAN", "starting_structure": "a calculated one from the Materials Project"}, "ground_state": {"method": "r²SCAN", "program": "dft", "energy_above_hull_meV_per_atom": 0, "magnetic_order": "none"}, "notes_on_the_results": {"notes": ["Its energy isn't settled. Of the 50 atoms over 5.0 Å away, it moves 2 by more than the 0.5 Å that is allowed. The largest such move is H's 0.58 Å, so the supercell may be too small for it, or the crystal unstable. In a supercell of 96 atoms that repeats every 10.9 Å, the calculation gave 11.05 eV for the vacancy, against black P (space group Cmce; measured enthalpies usually start from red P or else from white P, which lies higher). The cell's net moment changed by 1.00 μB. A lone vacancy's energy in this crystal may be very different, so nothing here counts as a value. A learned potential (PET-OMat) gave DFT its first guess. Ten further starting structures for DFT had a new bond or two between the vacancy's anions, or one anion moved into the empty site. One of the first kind gave the lowest form."]}, "run_times": {"this_property": ["The learned potential PET-OMat, relaxations of a supercell with a vacancy (95 atoms, 1 defect position): 3.4 min on 16 vCPUs (AMD EPYC).", "r²SCAN relaxation in a fixed cell, 27 runs (9 k-points): from 39 s (95 atoms, 15 steps) to 3.8 min (95 atoms, 16 steps) on 16 vCPUs, summing to 56 min.", "r²SCAN single point, 29 runs (95 atoms, spin-polarised): from 21 s to 2.4 min (both of those: 9 k-points) on 16 vCPUs, summing to 27 min.", "r²SCAN single point, 2 runs (24 atoms): 9 s (36 k-points) and 14 s (72 k-points) on 4 vCPUs (Intel Xeon).", "Together these used 23 vCPU-hours.", "Its runs, timed or not, include those on the perfect crystal, but not any shared ones behind its element's energy."]}}